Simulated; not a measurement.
{"formula": "CaPd5Si2", "space_group": "Immm", "property": "electric field gradients and quadrupole couplings", "method": {"name": "r²SCAN", "program": "our DFT code", "known_error": "In our tests on 74 crystals, 83 quadrupole couplings of various elements lay typically 10% from the measured ones, and within 25% four times in five, though small ones can be far off."}, "notes": ["The gradients are for atoms at rest. Vzz is the tensor's principal value of largest size. A coupling is the size of eQVzz/h, for the isotope's tabulated quadrupole moment Q (Stone, IAEA, INDC(NDS)-0833, 2021). A site's number counts its element's sites in the structure's order."], "caution": "Some of these results are doubtful; see the notes after them.", "structure": {"cell": {"a": 3.852, "b": 6.939, "c": 9.936}, "sites": [["Ca", "2a", 0, 0, 0], ["Pd", "2d", 0.5, 0, 0.5], ["Pd", "8l", 0, 0.199, 0.3481], ["Si", "4j", 0.5, 0, 0.2613]], "relaxed_in": "r²SCAN", "starting_structure": "a calculated one from the Alexandria database"}, "values": {"sites": {"Ca": {"Vzz_1e21_V_per_m2": -1.07, "asymmetry": 0.97, "isotope": "43Ca", "quadrupole_coupling_size_MHz": 1.06, "highest_NQR_line_MHz": 0.204}, "Pd1": {"Vzz_1e21_V_per_m2": -3.9, "asymmetry": 0.6, "isotope": "105Pd", "quadrupole_coupling_size_MHz": 62.2, "highest_NQR_line_MHz": 17.6}, "Pd2": {"Vzz_1e21_V_per_m2": -4.3, "asymmetry": 0.45, "isotope": "105Pd", "quadrupole_coupling_size_MHz": 68.6, "highest_NQR_line_MHz": 19.9}, "Si": {"Vzz_1e21_V_per_m2": 3.27, "asymmetry": 0.13}}}, "ground_state": {"method": "r²SCAN", "program": "our DFT code", "energy_above_hull_meV_per_atom": 28, "magnetic_order": "none"}, "notes_on_the_results": {"notes": ["The gradient at Pd1 and Pd2 is what is left of large parts that cancel. In our repeats of gradients over 0.3 × 10²¹ V/m² that passed our other checks, our DFT code's and VASP's sizes differed by over a quarter at 3 of 36 sites of Pd and 12 of 55 of Pt.", "At Pd1, Pd2 and Si, a coarser mesh of k-points may change the gradient by up to a quarter, or by 0.04 × 10²¹ V/m² where it is small.", "Where the asymmetry is near 1, Vzz's sign and axis say little."]}, "run_times": {"this_property": ["Our DFT code, r²SCAN single point with electric field gradients, 2 runs (8 atoms): 10 s (1,600 k-points) and 21 s (3,024 k-points) on 16 vCPUs (AMD EPYC)."]}}